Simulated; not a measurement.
{"property": "hyperfine couplings of a paramagnetic defect, as ESR and ENDOR would see them", "host": "diamond", "formula": "C", "defect": "B on a site of C next to N on a site of C", "symbol": "B_C–N_C", "charge": -1, "spin_S": "1/2", "method": "Every coupling is calculated by DFT, and not measured, in the plane-wave PAW program VASP 6.6.1 (a patched build), with the tensors as in Szász, Hornos, Marsman and Gali (Phys. Rev. B 88, 075202). Each is under its method's name: the screened hybrid HSE06; DD-PBE0, an unscreened hybrid with a share of 1/ε∞ = 0.173 of exact exchange (with ε∞ from r²SCAN in our DFT code); the meta-GGA r²SCAN; or the GGA PBEsol. With less exact exchange a trapped carrier tends to spread further. The cell has 216 sites, on r²SCAN's lattice from our DFT code, with the Γ point alone, a cutoff of 400 eV and the PAW files B, C and N. The starting structure and the spin came from an earlier search over sites, shapes and spins, in r²SCAN and HSE06 in our DFT code. HSE06 relaxed it at that spin, aiming at forces under 0.05 eV/Å. Each method was then made self-consistent at that one structure and spin, from HSE06's orbitals. The contact term includes VASP's perturbative term for the core's polarisation at B, C and N, which VASP finds with a GGA's potential in every method. The calculation is scalar-relativistic, with no spin–orbit coupling, and so has no g shift and no orbital term. It has no vibrations either. Nuclear spins, moments and abundances are from EasySpin's table, after Stone (IAEA INDC(NDS)-0658 and 0650).", "lab_check": "For nuclei other than transition-metal guests' own, the method passed its check against 73 measured couplings of 45 centres: HSE06's median error in a coupling's size was 7%, with 65 within 30%. DD-PBE0's was 7%, r²SCAN's 10% and PBEsol's 19%. HSE06's median error in 16 measured quadrupole couplings' sizes was 8%, and 58 of 71 centres had the point group of their source's model. Signs weren't checked, and many of the measured values were read from abstracts or from others' tables. Another 8 measured centres have no finished calculation.", "known_error": "In tests in HSE06 on a few centres, the largest coupling of the atom with the most spin changed by up to 7% in a cell twice as large (5 centres, in SiC, AlN, Si₃N₄ and HfO₂), by up to 3% with a higher cutoff and finer grids (9 centres), and by under 1% when relaxed further (10). In the first two of those tests, weaker couplings changed by up to 11% and 6%. All of those were at the Γ point. For five more centres in smaller cells of InGaZnO₄, In₂O₃ and ZnO, three of them at a mean-value point, the higher cutoff and finer grids changed none by over 4%. In narrower gaps the spin reaches further, and the errors are larger: for Se⁺ in Si, in PBEsol, 512 sites on a mesh changed the nearest Si's coupling by about 20%, and a weaker one by over a factor of two. Each PAW file was tested on a few small radicals or free ions, against all-electron X2C in PySCF in the same functional, with the coupling's operator by our own code. Each isotope below has VASP's error in a for the worst test with s-like spin, and for the worst with pure p or d spin, whose a comes from polarisation alone, where there was such a test. Those errors are percentages of the all-electron HSE06 value, and a positive one lies on the side away from zero. With p or d spin, much of r²SCAN's and PBEsol's difference from HSE06 in a is this error in the core's treatment, so b and the atoms' spins compare the functionals more fairly. The field gradients weren't tested in that way. Quadrupole couplings of B, Zn, Ga, Ge and In may be somewhat off. Searching 61 defects again, with three times the random moves, found a lower state at 7 of their 183 stable charges (4%).", "definitions": "Couplings are for H = S·A·I, with the state's whole spin S, and include the sign of the isotope's magnetic moment. The isotropic part a is the contact term. The axial part b is half of the dipolar principal value of largest size, so an axial tensor has a + 2b along its axis and a − b across it. At g = 2, 28.0 MHz splits a line by 1 mT. Vzz is the electric field gradient's principal value of largest size, and η is |Vxx − Vyy|/|Vzz|. In the methods other than HSE06, b and Vzz are from the principal values whose axes lie nearest to HSE06's. An atom's spin is the net spin, in electrons, of all the space that is nearer to it than to any other atom, so a vacancy's is shared among its neighbours. The parts by angular momentum are those within its PAW sphere, which misses much of a diffuse orbital and can take in some of a neighbour's. Places are in Å from the defect's middle. They and the axes are in the Cartesian frame of the primitive cell below. A small v is a vacancy.", "structure_in_HSE06": {"in_words": "One N lies on a 4-fold site of C, with 2 C at 1.45 Å and 1 B at 1.52 Å. One B lies on a 4-fold site of C, with 1 N at 1.52 Å and 3 C at 1.57 to 1.59 Å. Those two atoms are 1.52 Å apart.", "atoms_as_element_x_y_z_spin": ["N 0.40 -0.40 -0.51 0.21", "B -0.40 0.40 0.51 0.00", "C -0.40 -1.35 -1.26 0.00", "C 1.35 0.40 -1.26 0.00", "C -1.32 1.32 -0.37 0.00", "C -1.29 -0.53 1.45 0.00", "C 0.53 1.29 1.45 0.00", "C 1.53 -1.53 0.70 0.52"]}, "spin_on_all_atoms_by_element": {"HSE06": {"B": 0.0, "C": 0.79, "N": 0.21}, "DD-PBE0": {"B": 0.0, "C": 0.79, "N": 0.21}, "r²SCAN": {"B": 0.0, "C": 0.8, "N": 0.2}, "PBEsol": {"B": 0.0, "C": 0.8, "N": 0.2}}, "isotopes": {"¹⁴N": {"I": "1", "γ/2π_MHz/T": 3.078, "Q_barn": 0.02044, "natural_abundance_percent": 99.632, "tests_on_radicals": {"with s-like spin": {"all_electron_a_in_HSE06_MHz": 127, "VASP's_error_percent": {"HSE06": 2, "r²SCAN": 13, "PBEsol": 5}}, "with pure p spin": {"all_electron_a_in_HSE06_MHz": 26.2, "VASP's_error_percent": {"HSE06": 6, "r²SCAN": 67, "PBEsol": 22}}, "VASP's_error_in_b_in_HSE06_percent": 3}}, "¹¹B": {"I": "3/2", "γ/2π_MHz/T": 13.663, "Q_barn": 0.04059, "natural_abundance_percent": 80.1, "tests_on_radicals": {"with s-like spin": {"all_electron_a_in_HSE06_MHz": 375, "VASP's_error_percent": {"HSE06": 1, "r²SCAN": 2, "PBEsol": 4}}, "with pure p spin": {"all_electron_a_in_HSE06_MHz": -22.0, "VASP's_error_percent": {"HSE06": 99, "r²SCAN": -81, "PBEsol": 5}}, "VASP's_error_in_b_in_HSE06_percent": 2}}, "¹³C": {"I": "1/2", "γ/2π_MHz/T": 10.708, "natural_abundance_percent": 1.07, "tests_on_radicals": {"with s-like spin": {"all_electron_a_in_HSE06_MHz": 288, "VASP's_error_percent": {"HSE06": 1, "r²SCAN": 9, "PBEsol": 5}}, "with pure p spin": {"all_electron_a_in_HSE06_MHz": 83.2, "VASP's_error_percent": {"HSE06": 5, "r²SCAN": 40, "PBEsol": 19}}, "VASP's_error_in_b_in_HSE06_percent": 3}}}, "about_the_shells": "No symmetry was imposed on the runs. The approximate point group has those of the crystal's operations that keep the nearby atoms within 0.07 Å (0.2 Å in a flexible network, if its bonds match), and the main spins and their couplings within 15%, in HSE06 or on a mesh if one was run. Spins and tensors are averaged over it, since the supercell and its k-point often have less symmetry than the defect. Where they split like nuclei by more than that, the group found is too low. A shell is the nuclei of one element that lie about as far from the defect's middle and whose principal values match within about 5% of the largest, by symmetry or by chance. Its values are their mean, and its place, neighbours and axis are those of one of them. Only the defect's own atoms, those with the most spin and the most strongly coupled are given, and none that lies nearly as close to the defect's image in the next cell. The values are for one frozen structure, whose spin can be gathered on fewer atoms than ESR finds. A real centre that hops or tunnels between like distortions shows their average, and one on another of the host's sites may differ.", "approximate_point_group": "Cs", "shells": [{"nucleus": "¹⁴N", "count": 1, "role": "the defect's own", "place_Å": "0.40 -0.40 -0.51", "from_the_nearest_atom_with_the_most_spin_Å": 2.0, "neighbours": "2 C at 1.45 Å and 1 B at 1.52 Å", "spin_on_each_atom": {"HSE06": 0.213, "DD-PBE0": 0.21, "r²SCAN": 0.199, "PBEsol": 0.197}, "spin_in_its_sphere_in_HSE06": {"s": 0.031, "p": 0.149}, "isotropic_a_MHz": {"HSE06": 95.6, "DD-PBE0": 92.4, "r²SCAN": 93.9, "PBEsol": 84.4}, "core's_part_of_a_in_HSE06_MHz": -11.1, "axial_b_MHz": {"HSE06": 12.2, "DD-PBE0": 12.0, "r²SCAN": 11.5, "PBEsol": 10.9}, "principal_values_in_HSE06_MHz": [120, 83.5, 83.3], "axis_of_b_in_HSE06": "0.58 -0.58 0.58", "quadrupole_coupling_eQVzz/h_MHz": {"HSE06": -4.17, "DD-PBE0": -4.06, "r²SCAN": -4.14, "PBEsol": -3.49}, "η_in_HSE06": 0.79}, {"nucleus": "¹¹B", "count": 1, "role": "the defect's own", "place_Å": "-0.40 0.40 0.51", "from_the_nearest_atom_with_the_most_spin_Å": 2.73, "neighbours": "1 N at 1.52 Å and 3 C at 1.57 to 1.59 Å", "spin_on_each_atom": {"HSE06": -0.001, "DD-PBE0": 0.0, "r²SCAN": -0.001, "PBEsol": 0.002}, "spin_in_its_sphere_in_HSE06": {"s": -0.001, "p": -0.004}, "isotropic_a_MHz": {"HSE06": -2.78, "DD-PBE0": -2.35, "r²SCAN": -3.11, "PBEsol": -0.86}, "core's_part_of_a_in_HSE06_MHz": 0.64, "axial_b_MHz": {"HSE06": 1.41, "DD-PBE0": 1.39, "r²SCAN": 1.35, "PBEsol": 1.31}, "principal_values_in_HSE06_MHz": [-4.63, -3.75, 0.04], "axis_of_b_in_HSE06": "-0.68 0.68 0.30", "quadrupole_coupling_eQVzz/h_MHz": {"HSE06": 1.07, "DD-PBE0": 1.08, "r²SCAN": 1.1, "PBEsol": 1.09}, "η_in_HSE06": 0.13}, {"nucleus": "¹³C", "count": 1, "role": "the one with the most spin in HSE06", "place_Å": "1.53 -1.53 0.70", "neighbours": "3 C at 1.48 Å", "spin_on_each_atom": {"HSE06": 0.524, "DD-PBE0": 0.506, "r²SCAN": 0.517, "PBEsol": 0.436}, "spin_in_its_sphere_in_HSE06": {"s": 0.038, "p": 0.339}, "isotropic_a_MHz": {"HSE06": 201, "DD-PBE0": 186, "r²SCAN": 228, "PBEsol": 145}, "core's_part_of_a_in_HSE06_MHz": -74.0, "axial_b_MHz": {"HSE06": 62.0, "DD-PBE0": 60.2, "r²SCAN": 63.3, "PBEsol": 51.7}, "principal_values_in_HSE06_MHz": [325, 139, 139], "axis_of_b_in_HSE06": "0.58 -0.58 0.58"}, {"nucleus": "¹³C", "count": 2, "place_Å": "3.19 -1.39 2.35", "from_the_nearest_atom_with_the_most_spin_Å": 2.36, "neighbours": "4 C at 1.53 to 1.55 Å", "spin_on_each_atom": {"HSE06": 0.028, "DD-PBE0": 0.027, "r²SCAN": 0.028, "PBEsol": 0.026}, "spin_in_its_sphere_in_HSE06": {"s": 0.005, "p": 0.012}, "isotropic_a_MHz": {"HSE06": 36.9, "DD-PBE0": 36.4, "r²SCAN": 39.2, "PBEsol": 35.0}, "core's_part_of_a_in_HSE06_MHz": -1.77, "axial_b_MHz": {"HSE06": 2.63, "DD-PBE0": 2.56, "r²SCAN": 2.64, "PBEsol": 2.19}, "principal_values_in_HSE06_MHz": [42.1, 34.4, 34.1], "axis_of_b_in_HSE06": "-0.55 0.62 -0.56"}, {"nucleus": "¹³C", "count": 1, "place_Å": "3.19 -3.19 0.55", "from_the_nearest_atom_with_the_most_spin_Å": 2.36, "neighbours": "4 C at 1.53 to 1.55 Å", "spin_on_each_atom": {"HSE06": 0.025, "DD-PBE0": 0.024, "r²SCAN": 0.025, "PBEsol": 0.024}, "spin_in_its_sphere_in_HSE06": {"s": 0.004, "p": 0.01}, "isotropic_a_MHz": {"HSE06": 32.4, "DD-PBE0": 32.0, "r²SCAN": 34.5, "PBEsol": 31.1}, "core's_part_of_a_in_HSE06_MHz": -1.52, "axial_b_MHz": {"HSE06": 2.34, "DD-PBE0": 2.26, "r²SCAN": 2.33, "PBEsol": 1.92}, "principal_values_in_HSE06_MHz": [37.1, 30.2, 29.9], "axis_of_b_in_HSE06": "0.56 -0.56 0.60"}, {"nucleus": "¹³C", "count": 2, "place_Å": "0.52 -2.30 1.47", "from_the_nearest_atom_with_the_most_spin_Å": 1.48, "neighbours": "4 C at 1.48 to 1.55 Å", "spin_on_each_atom": {"HSE06": -0.003, "DD-PBE0": -0.001, "r²SCAN": -0.005, "PBEsol": 0.004}, "spin_in_its_sphere_in_HSE06": {"s": -0.004, "p": -0.016}, "isotropic_a_MHz": {"HSE06": -23.7, "DD-PBE0": -21.3, "r²SCAN": -23.9, "PBEsol": -14.0}, "core's_part_of_a_in_HSE06_MHz": 3.2, "axial_b_MHz": {"HSE06": 0.84, "DD-PBE0": 0.89, "r²SCAN": 0.78, "PBEsol": 0.94}, "principal_values_in_HSE06_MHz": [-25.0, -24.1, -22.0], "axis_of_b_in_HSE06": "0.56 0.59 -0.59"}, {"nucleus": "¹³C", "count": 1, "place_Å": "2.30 -2.30 -0.31", "from_the_nearest_atom_with_the_most_spin_Å": 1.48, "neighbours": "4 C at 1.48 to 1.55 Å", "spin_on_each_atom": {"HSE06": -0.003, "DD-PBE0": -0.001, "r²SCAN": -0.005, "PBEsol": 0.004}, "spin_in_its_sphere_in_HSE06": {"s": -0.003, "p": -0.016}, "isotropic_a_MHz": {"HSE06": -21.4, "DD-PBE0": -18.7, "r²SCAN": -21.0, "PBEsol": -10.7}, "core's_part_of_a_in_HSE06_MHz": 3.15, "axial_b_MHz": {"HSE06": 0.85, "DD-PBE0": 0.9, "r²SCAN": 0.83, "PBEsol": 0.96}, "principal_values_in_HSE06_MHz": [-22.7, -21.7, -19.7], "axis_of_b_in_HSE06": "-0.63 0.63 0.45"}, {"nucleus": "¹³C", "count": 2, "place_Å": "0.50 -4.07 3.23", "from_the_nearest_atom_with_the_most_spin_Å": 3.74, "neighbours": "4 C at 1.53 to 1.54 Å", "spin_on_each_atom": {"HSE06": 0.009, "DD-PBE0": 0.009, "r²SCAN": 0.01, "PBEsol": 0.01}, "spin_in_its_sphere_in_HSE06": {"s": 0.002, "p": 0.004}, "isotropic_a_MHz": {"HSE06": 12.9, "DD-PBE0": 13.3, "r²SCAN": 14.5, "PBEsol": 15.2}, "core's_part_of_a_in_HSE06_MHz": -0.63, "axial_b_MHz": {"HSE06": 1.04, "DD-PBE0": 1.04, "r²SCAN": 1.11, "PBEsol": 0.99}, "principal_values_in_HSE06_MHz": [15.0, 12.0, 11.8], "axis_of_b_in_HSE06": "0.60 0.56 -0.57"}], "agreement_between_methods": {"about": "Each is against HSE06. The overlap is 1 − Σ|s − s′|/Σ(|s| + |s′|) over all atoms, and is 1 where their spins are the same. The counts and the mean are over the shells above that have a principal value of 5 MHz or more in HSE06, and the mean is of the changes' sizes, in the principal value whose axis lies nearest to that of HSE06's largest.", "DD-PBE0": {"overlap_of_the_atoms'_spins": 0.98, "shells_with_the_same_sign_of_a": "7 of 7", "same_strongest_shell": true, "mean_change_in_the_largest_principal_value_percent": 5}, "r²SCAN": {"overlap_of_the_atoms'_spins": 0.97, "shells_with_the_same_sign_of_a": "7 of 7", "same_strongest_shell": true, "mean_change_in_the_largest_principal_value_percent": 5}, "PBEsol": {"overlap_of_the_atoms'_spins": 0.89, "shells_with_the_same_sign_of_a": "7 of 7", "same_strongest_shell": true, "mean_change_in_the_largest_principal_value_percent": 21}}, "host_crystal": {"space_group": "Fd-3m", "primitive_cell_Å": ["0.0000 1.7799 -1.7799", "-1.7799 -1.7799 0.0000", "0.0000 1.7799 1.7799"], "supercell_matrix": [[-3, 0, 3], [-3, 0, -3], [-3, -6, -3]], "nearest_image_Å": 10.7}, "run_times": ["a rough start in PBEsol or PBEsol+U, an HSE06 relaxation, and the couplings in HSE06 and then in the three other methods, in VASP (216 atoms): 2,051 s on 16 vCPUs (AMD EPYC)."]}